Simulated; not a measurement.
{"formula": "Ni1.5Cu1.5Pt", "space_group": "Pm-3m", "property": "random alloy", "of": {"alloy": "(Ni1-xCux)3Pt", "x": 0.5}, "method": {"name": "r²SCAN on a special quasirandom cell of 64 atoms, at 0 K and without the entropy of mixing", "program": "The DFT code, and icet 4.0 for the arrangement", "known_error": "We have no test on such alloys, and in our tests on eight alloys of two metals, the mixing energy missed the measured or fitted one by 17 meV per atom on average, and by 48 in Cu–Au."}, "notes": ["In our tests on metals, r²SCAN made strong magnets' moments 14% too large on average, and gave moments to many that have no magnetic order, which can also shift a mixing energy.", "Spin–orbit coupling is left out, though it is strong on Pt, and can change or remove the moments, and with them the order and any gap.", "The distances are means over each shared site's 12 nearest atoms.", "The formation energy is relative to fcc Cu, ferromagnetic fcc Ni and fcc Pt."], "structure": {"cell": {"a": 3.656}, "sites": [[{"Ni": 0.5, "Cu": 0.5}, "3c", 0, 0.5, 0.5], ["Pt", "1a", 0, 0, 0]], "relaxed_in": "r²SCAN", "starting_structure": "one between the relaxed Ni3Pt and PtCu3, both begun in the structure of Ni3Pt, which is a calculated one from the Materials Project"}, "values": {"mixing_energy_meV_per_atom": 36.2, "interaction_parameter_eV_per_shared_site": 0.193, "formation_energy_eV_per_atom": -0.087, "net_spin_moment_μB_per_atom": 0.36, "mean_sizes_of_spin_moments_in_atomic_spheres_μB": {"Ni": 0.85, "Pt": 0.2}, "density_g_per_cm3": 12.86, "volume_Å3_per_atom": 12.22, "volume_above_vegards_law_percent": 0.2, "mean_nearest_neighbour_distances_Å": {"Ni–Ni": 2.57, "Ni–Cu": 2.6, "Ni–Pt": 2.58, "Cu–Cu": 2.59, "Cu–Pt": 2.59}}, "ground_state": {"method": "r²SCAN", "program": "dft", "energy_above_hull_meV_per_atom": 36}, "notes_on_the_results": {"notes": ["The mixing energy takes the end members on the cell's own k-points, and would be 36.1 meV per atom with them on their usual meshes. In our tests on small cells of metals, the k-points left errors of up to 4 meV per atom in the mixing energy.", "The cell's spins were started in the ferromagnetic order that was found for Ni3Pt. No other start was tried, so a lower state may exist, and a real alloy's spins may be disordered. The mixing energy is taken from each end member's own lowest state, which for PtCu3 has no moments.", "The structure is the supercell's average, in Ni3Pt's symmetry, and the atoms lie up to 0.08 Å from its sites. A learned potential took the relaxation's first steps, and DFT finished it."]}, "run_times": {"this_property": ["r²SCAN single point, 10 runs: from 4 s (4 atoms, 11×11×11 k-mesh, light settings) to 36 s (8 atoms, 512 k-points, spin-polarised, light settings) on 4 vCPUs, summing to 2.9 min.", "r²SCAN single point (16 atoms, 256 k-points, spin-polarised, light settings): 5 s on 16 vCPUs (AMD EPYC).", "r²SCAN relaxation (4 atoms, 864 k-points, spin-polarised, 4 steps): 11 s on 4 vCPUs (Intel Xeon).", "r²SCAN relaxation, 2 runs (spin-polarised): 5 s (8 atoms, 432 k-points, 5 steps) and 7 s (4 atoms, 4,394 k-points, 4 steps) on 16 vCPUs (AMD EPYC).", "r²SCAN single point, 3 runs (4 atoms, 11×11×11 k-mesh, spin-polarised, light settings): 11 to 66 s each on 4 vCPUs, summing to 1.9 min.", "r²SCAN single point with band energies (4 atoms, 4,394 k-points, bands at 176 k-points, spin-polarised): 27 s on 4 vCPUs (Intel Xeon).", "r²SCAN single point with density of states (4 atoms, 2,916 k-points, spin-polarised): 17 s on 4 vCPUs (Intel Xeon).", "r²SCAN+SOC single point with density of states (4 atoms, 2,916 k-points): 52 s on 16 vCPUs (AMD EPYC).", "The learned potential PET-MAD, first guess at the structure, which DFT may not use (4 atoms): 11 s on 4 vCPUs (AMD EPYC).", "r²SCAN single point, 6 runs (4 atoms): from 5 s (256 k-points, spin-polarised) to 10 s (2,000 k-points, spin-polarised) on 4 vCPUs, summing to 38 s.", "r²SCAN single point (64 atoms, 5×5×5 k-mesh, spin-polarised): 19 min on 16 vCPUs (AMD EPYC).", "r²SCAN relaxation, 2 runs (4 atoms): 5 s (686 k-points, 4 steps) and 11 s (4,394 k-points, 2 steps) on 4 vCPUs.", "r²SCAN relaxation (64 atoms, 60 k-points, spin-polarised, 4 steps): 14 min on 16 vCPUs (AMD EPYC).", "r²SCAN single point with band energies (4 atoms, 864 k-points, bands at 176 k-points): 7 s on 4 vCPUs (Intel Xeon).", "The learned potential PET-OMat, relaxations of the shaken end members, with the choice of their supercell (64 atoms): 28 s on 4 vCPUs (AMD EPYC).", "icet and the learned potential PET-OMat, search for a special quasirandom structure, and its relaxation to start DFT from (64 atoms): 15 s on 4 vCPUs (Intel Xeon).", "Together these used 9.5 vCPU-hours.", "Of these, the runs added for a random alloy's supercell (methods run: r²SCAN, a learned potential) used 9.2 vCPU-hours.", "A calculation may also rest on runs that weren't added for it.", "Its runs, timed or not, include those on its pure end members."]}}